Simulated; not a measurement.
{"property": "adsorption energy", "adsorbate": "HfCp(NMe2)3", "adsorbate_name": "(cyclopentadienyl)tris(dimethylamido)hafnium", "adsorbate_formula": "C11H23HfN3", "surface": "Ir(111), with a quarter layer of O in fcc hollows (2×2)", "series": ["Adsorption of compounds of Hf on Ir(111), with a quarter layer of O in fcc hollows (2×2), changing the ligands", "Adsorption of HfCp(NMe2)3 on metals with adsorbed O, changing the metal, with its usual cover of O"], "definition": "The energy of the slab with one adsorbate, less those of the relaxed clean slab and the free adsorbate, so that a negative one means binding. It has no zero-point, thermal or spin–orbit term.", "method": "Plane-wave PAW DFT, with a dipole correction and Gaussian smearing of 0.2 eV, extrapolated to none. r²SCAN+rVV10 relaxed the slabs at a cutoff of 570 eV with a shifted 2×2 mesh, and their energies are single points with a shifted 3×3 mesh. rev-vdW-DF2 and vdW-DF2 each relaxed the lowest structure and its references again, with no search of its own (so a looser form may be lower in it) and with the slab scaled to its own lattice, at 510 eV (570 for vdW-DF2). The free adsorbate is in a box, at Γ with 0.01 eV of smearing, relaxed from a conformer that the learned potential OrbMol chose. The DFT code's cutoffs are the middle of a smooth edge, and its single points have its search for lower electronic states. The slab's runs have no spin.", "slab": "The slab was cut from the bulk crystal, with 4 atomic layers. The lowest 2 are held at the bulk's places. Its cell has 64 Ir and 4 O, and one adsorbate on one side, which is 0.98 per nm².", "search": "The learned potential PET-MAD with D3 and another learned potential proposed poses from 240 starts and 48 further moves. DFT took a few steps in 14 trials, and went on to relax 5. The search was for the whole molecule, and didn't look for its reactions, whose products may lie much lower. A further search with PET-MAD, from 80 more starts, let the molecule's ligands slip on its metal, and DFT's trials include its best whole poses. Starts were put in contact, so a barrier may lie between the gas and a structure here.", "known_errors": "This sort of face wasn't checked against measurements. On others r²SCAN+rVV10 mostly bound small adsorbates too strongly, with mean errors of 23% for atoms, radicals and CO on bare metals, 31% for other molecules there and 41% on bare conducting compounds. Against the RPA on its own structures, on Cu, Ru, Mo and TiN, r²SCAN+rVV10 bound molecules more strongly by 0.42 eV on average (44%, in 38 cases), and atoms and radicals by 0.45 eV (12%, in 17). rev-vdW-DF2 did so by 21% and 13%. In 70 random cases, two searches that were at least as thorough as this one differed by over 0.05 eV in five (by up to 1.2 eV, or about 50%), and in a sixth only one of them found a minimum with the molecule whole. So a lower structure is missed in a few per cent or more. In 25 cases, 1.3 to 2 times the area moved the energy by 0.02 eV on average (1%), and 0.19 at most. On ten metallic faces two more held layers moved CO's and O's energies by 0.06 eV on average (2%), and by 0.13 at most. ", "adsorption_energy_eV": {"r²SCAN+rVV10": -2.41, "rev-vdW-DF2": -1.94, "vdW-DF2": -1.26}, "agreement": "The 3 functionals agree on the sign. They span 1.15 eV, or 48% of r²SCAN+rVV10's value.", "log10_of_the_desorption_rate_per_s": {"about": "Only an estimate, which takes the binding energy for the barrier. Its prefactor of 1e16 per second is assumed, and could be off by two or three powers of ten. Each 0.1 eV of error in the energy is about another, and r²SCAN+rVV10 mostly binds too strongly, so the true rate is probably higher, and may lie outside the range. A reaction may come first.", "150 °C": {"r²SCAN+rVV10": -13, "range_over_the_functionals": [-13, 1]}, "300 °C": {"r²SCAN+rVV10": -5, "range_over_the_functionals": [-5, 5]}}, "in_r²SCAN+rVV10": {"geometry": {"about": "A bond here is a distance within 0.4 Å of the sum of two covalent radii, or 0.3 Å with H.", "binding": "Its Hf is bonded to 1 O of the surface; 2 of its H are each bonded to 1 Ir of the surface.", "bonds_to_the_surface": {"adsorbate Hf (which had bonds to 5 C and 3 N) to surface O (which had bonds to 3 Ir)": {"ang": [2.25], "bond_index_ICOBI": [0.43]}, "adsorbate H (which had bonds to 1 C) to surface Ir": {"ang": [1.73, 1.74], "bond_index_ICOBI": [0.23, 0.23]}}, "height_of_its_lowest_C_over_the_outermost_O_ang": 1.65, "its_most_changed_bonds_free_and_adsorbed_ang": {"C–H": [[1.1, 1.278], [1.102, 1.27], [1.1, 1.093], [1.094, 1.087]], "Hf–N": [[2.036, 2.181], [2.042, 2.157], [2.047, 2.095]], "C–N": [[1.457, 1.359], [1.447, 1.357], [1.445, 1.454], [1.445, 1.453]]}, "largest_move_in_the_slab_but_for_H_ang": {"O": 0.22}, "shortest_distance_to_its_periodic_images_ang": 3.77}, "parts_of_the_energy_eV": {"straining_the_slab": 0.36, "straining_the_adsorbate": 2.29, "between_its_periodic_images_without_the_slab": -0.05, "joining_the_two_in_those_shapes": -5.01}, "rVV10's_term_within_the_whole_eV": -1.3, "bader_charges_e": {"net_on_the_adsorbate's_atoms": 0.8, "at_its_closest_bonds_before_and_after": {"adsorbate Hf (which had bonds to 5 C and 3 N)": [2.35, 2.45], "surface O (which had bonds to 3 Ir)": [-0.83, -1.04], "adsorbate H (which had bonds to 1 C)": [-0.03, -0.05], "surface Ir": [-0.06, -0.04]}}, "dipole_of_the_free_adsorbate_debye": 0.21, "work_function_clean_and_covered_eV": [5.76, 4.09], "d_band_centre_of_the_clean_site_from_the_fermi_level_eV": {"Ir": -2.27}, "other_relaxed_structures": [{"binding": "Its Hf is bonded to 1 O of the surface; 3 of its H are each bonded to 1 Ir of the surface.", "closest_bonds": ["adsorbate Hf (which had bonds to 5 C and 3 N) to surface O (which had bonds to 3 Ir), 2.24 Å", "adsorbate H (which had bonds to 1 C) to surface Ir, 1.78 Å"], "energy_from_the_same_zero_eV": -2.32}, {"binding": "Its Hf is bonded to 1 O of the surface; 1 of its H is bonded to 1 Ir of the surface; 1 of its N is bonded to 1 Ir of the surface.", "closest_bonds": ["adsorbate Hf (which had bonds to 5 C and 3 N) to surface O (which had bonds to 3 Ir), 2.15 Å", "adsorbate H (which had bonds to 1 C) to surface Ir, 1.72 Å"], "energy_from_the_same_zero_eV": -2.2}, {"binding": "2 of its H are each bonded to 1 Ir of the surface.", "closest_bonds": ["adsorbate H (which had bonds to 1 C) to surface Ir, 1.87 Å", "adsorbate H (which had bonds to 1 C) to surface Ir, 1.87 Å"], "energy_from_the_same_zero_eV": -2.06}], "structure": {"about": "In Å, from the slab's nearest atom, with z along the outward normal.", "cell_ang": [[10.844, 0.0, 0.0], [-5.422, 9.391, 0.0], [0.0, 0.0, 32.0]], "adsorbate": ["Hf -0.02 -3.20 3.70", "C -2.37 -4.11 3.34", "C -1.90 -4.62 4.58", "C -1.75 -3.54 5.47", "C -2.10 -2.36 4.78", "C -2.49 -2.71 3.47", "H -2.59 -4.70 2.46", "H -1.71 -5.66 4.80", "H -1.40 -3.60 6.49", "H -2.07 -1.36 5.19", "H -2.82 -2.04 2.68", "C 2.34 -4.85 3.00", "N 1.04 -5.04 3.35", "C 0.59 -6.42 3.45", "H 3.03 -5.67 3.19", "H 2.49 -4.79 1.73", "H 2.75 -3.87 3.25", "H -0.34 -6.58 2.89", "H 1.33 -7.11 3.06", "H 0.39 -6.67 4.50", "C 1.02 -2.02 6.36", "N 1.17 -3.12 5.43", "C 1.76 -4.23 6.16", "H 0.56 -1.15 5.89", "H 0.41 -2.30 7.23", "H 2.00 -1.70 6.75", "H 1.11 -4.55 7.00", "H 1.93 -5.09 5.52", "H 2.72 -3.93 6.61", "C -0.18 -0.12 2.99", "N 0.59 -1.11 3.49", "C 2.00 -0.76 3.57", "H 0.00 -0.04 1.73", "H -1.25 -0.27 3.01", "H 0.13 0.91 3.22", "H 2.52 -1.44 4.25", "H 2.13 0.27 3.91", "H 2.47 -0.84 2.58"], "nearest_atoms_of_the_slab": ["Ir 0.00 0.00 0.00", "Ir 2.70 -4.70 0.01", "O 0.03 -3.12 1.46", "O 2.73 -7.82 1.29", "Ir -2.70 -4.69 -0.03", "Ir 2.73 -0.04 0.04", "O 2.71 1.58 1.29", "Ir -4.03 -2.32 0.04", "Ir -0.01 -4.73 0.02", "Ir 1.32 -7.04 0.03", "Ir -1.31 -7.02 0.05", "Ir -1.38 -2.33 0.01", "O -5.42 -3.13 1.29", "Ir 1.39 -2.32 0.02", "Ir -2.73 -0.04 0.04", "Ir -1.30 2.38 0.04", "Ir 1.31 2.39 0.05", "Ir 4.03 -2.32 0.05", "Ir 5.43 -4.74 0.05"]}}, "as_the_other_functionals_relaxed_it": {"rev-vdW-DF2": {"lattice_longer_by_percent": 0.6, "bond_from_its_Hf_to_O_ang": 2.28}, "vdW-DF2": {"lattice_longer_by_percent": 4.0, "binding": "Its H is near enough to the surface's Ir for a long or partial bond.", "distance_from_its_H_to_Ir_ang": 2.07}}, "orbital_levels_from_the_vacuum_eV": {"about": "An empty level within 1.2 eV of the vacuum is left out.", "r²SCAN+rVV10": {"free_adsorbate": {"highest_filled": -4.55}}}, "runs_below": "They are those on the slab with its adsorbate, and any that ran out of memory. The references' had like inputs, and are left out with their warnings. The first steps were stopped after six on purpose, which the DFT code can call a failure.", "run_times": ["run in the DFT code that needed more memory: 83 s on 8 vCPUs (AMD EPYC).", "relaxations with a learned potential, and not DFT (106 atoms): 31 s on one shared H100.", "search for poses with the learned potential PET-MAD-S 1.6.0 and D3, 2 runs (106 atoms): 1,476 to 1,890 s each on 16 vCPUs (AMD EPYC, Intel Xeon).", "r²SCAN+rVV10 first steps from several poses in the DFT code, 4 runs (106 atoms): 1,064 to 1,974 s each on 8 vCPUs (AMD EPYC, Intel Xeon).", "r²SCAN+rVV10 relaxation, 6 runs (106 atoms): 663 to 1,752 s each on 8 vCPUs (AMD EPYC, Intel Xeon).", "r²SCAN+rVV10 single point, 4 runs (106 atoms): 305 to 861 s each on 16 vCPUs (AMD EPYC, Intel Xeon).", "rev-vdW-DF2 relaxation (106 atoms): 1,547 s on 8 vCPUs (Intel Xeon).", "rev-vdW-DF2 single point (106 atoms): 236 s on 16 vCPUs (Intel Xeon).", "vdW-DF2 relaxation (106 atoms): 1,460 s on 8 vCPUs (Intel Xeon).", "vdW-DF2 single point (106 atoms): 341 s on 16 vCPUs (Intel Xeon)."]}